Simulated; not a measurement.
{"formula": "HoCo3Ga2", "space_group": "P6/mmm", "property": "orbital make-up of the electronic states", "method": {"name": "r²SCAN, with Löwdin's projections of the states", "program": "our DFT code", "known_error": "In our tests on 61 crystals, our DFT code and VASP agreed within 0.05 eV on a centre and 1 point on a share nine times in ten, but another choice of orbitals often changes a share by 10 to 60% of itself, and typically moves a centre by 0.1 eV, or by 0.3 for an early metal's d and 0.7 for a metal's p."}, "notes": ["Our DFT code projects the states on free atoms' orbitals, made orthogonal by Löwdin's method, and our own script averages over energy, so counts and shares are approximate.", "A shell's centre is the mean energy of the middle 80% of its filled states, over all its element's atoms, and its marks are the means around their 10% and 90% points. Its count includes its share of the bonds, so a formally empty shell has one too.", "Energies are from the Fermi level, and states are counted down to −12 eV, or −17 for Ho 5d, Ga 4s and Ga 4p. A shell may have gaps between its marks, so its centre is a mean and needn't be a level. Weight in a distant band can pull a mark far out, and the centre too.", "Densities of states are of both spins, and are converged to about 5%, except beside narrow peaks and in dips. Those at the Fermi level are averaged over about 0.1 eV, so beside a steep edge they take in its tail.", "The rest of the states lies in shells that aren't named, such as most elements' outer s, or in no orbital, as between the atoms. Most metals' empty p shells aren't projected on, so their neighbours' counts and shares take in part of that weight.", "The d shell of Ho is wide enough to take in part of the neighbours' states, so its weight in the filled states and at the Fermi level can be too high.", "The remaining notes are on the crystal's structure and ground state.", "Ho is calculated as trivalent, with its 4f electrons held in the core, so their moment and levels are left out. Its PAW file is pslibrary's, regenerated with an added f projector that was set by agreement with VASP.", "r²SCAN puts the magnetic metals Cr, Fe and Co too low in energy beside many of their compounds, so one that has been made can seem unstable, most of all where that element is among its competing phases.", "r²SCAN can give a metal moments that are too large, or that the real one lacks, and can choose the wrong order."], "structure": {"cell": {"a": 8.739, "c": 3.98}, "sites": [["Ho", "1a", 0, 0, 0], ["Ho", "2d", "1/3", "2/3", 0.5], ["Co", "3f", 0.5, 0, 0], ["Co", "6l", 0.1853, 0.3706, 0], ["Ga", "6k", 0.3076, 0, 0.5]], "relaxed_in": "r²SCAN", "starting_structure": "a calculated one from the Materials Project"}, "values": {"filled_shells": {"Ho 5d": {"electrons_per_atom": 2.2, "centre_eV": -2.81, "lower_mark_eV": -7.1, "upper_mark_eV": -0.6}, "Co 3d": {"electrons_per_atom": 7.8, "centre_eV": -2.36, "lower_mark_eV": -4.1, "upper_mark_eV": -0.8}, "Ga 4s": {"electrons_per_atom": 1.1, "centre_eV": -7.36, "lower_mark_eV": -9.8, "upper_mark_eV": -2.9}, "Ga 4p": {"electrons_per_atom": 2.5, "centre_eV": -3.69, "lower_mark_eV": -7.4, "upper_mark_eV": -0.9}}, "states_at_the_fermi_level_per_eV_per_atom": 0.55, "mean_states_per_eV_per_atom_in_ranges_from_the_fermi_level": {"−1.5 to 0 eV": 0.83, "−0.3 to 0 eV": 0.6, "0 to 0.3 eV": 0.68, "0 to 1.5 eV": 0.71}, "shares_at_the_fermi_level_percent": {"Co 3d": 64, "Ga 4p": 14, "Ho 5d": 11, "Ga 4s": 1, "the rest": 10}, "states_at_the_fermi_level_per_eV_per_atom_of_its_element": {"Ho 5d": 0.35, "Co 3d": 0.7, "Ga 4s": 0.02, "Ga 4p": 0.23}}, "ground_state": {"method": "r²SCAN", "program": "our DFT code", "energy_above_hull_meV_per_atom": 46, "magnetic_order_without_4f_moments": "antiferromagnetic"}, "notes_on_the_results": {"notes": ["Within 1.5 eV of the Fermi level the density of states, per eV and atom and averaged over about 0.1 eV, is highest (1.16) at −1.00 eV. Within 1.5 eV of the Fermi level it is lowest (0.52) at +1.35 eV.", "The remaining notes are on the crystal's structure and ground state.", "Another structure of this formula, one built by analogy with a form of TbCo₃Ga₂, in space group P-62m, lies 17 meV per atom below the crystal."]}, "run_times": {"this_property": ["Our DFT code, r²SCAN single point with density of states (36 atoms, 5×5×5 k-mesh, 9×9×9 k-mesh for the density of states, spin-polarised): 2.8 min on 16 vCPUs (AMD EPYC)."]}}